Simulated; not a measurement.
{"formula": "Lu2MgSe4", "space_group": "Fd-3m", "property": "band gap under pressure", "method": {"name": "r²SCAN+rVV10, from cells of slightly less and more volume with the shape and atoms relaxed, at 0 K", "program": "dft", "known_error": "In our tests of r²SCAN on nine mostly stiff crystals without moments, the gap's dE/d ln V was on average 1.0 eV from the measured one and its dE/dP 7 meV per GPa, though a soft crystal's error per GPa can be many times that."}, "notes": ["The remaining notes are on the crystal's structure and ground state.", "The gap in r²SCAN+rVV10 is typically 20 to 30% too narrow, by our tests."], "caution": "The crystal's structure or ground state is in some doubt; see the notes after the results.", "values": {"gap_slope_with_pressure_meV_per_GPa": -30.7, "gap_slope_with_log_volume_eV": 1.88, "least_direct_gap_slope_with_log_volume_eV": 1.88, "hydrostatic_bulk_modulus_GPa": 61.3}, "structure": {"origin_choice": 2, "cell": {"a": 11.406}, "sites": [["Lu", "16c", 0, 0, 0], ["Mg", "8b", 0.375, 0.375, 0.375], ["Se", "32e", 0.2447, 0.2447, 0.2447]], "relaxed_in": "r²SCAN+rVV10", "starting_structure": "a calculated one from the Materials Project"}, "ground_state": {"method": "r²SCAN+rVV10", "program": "dft", "energy_above_hull_meV_per_atom": 0, "band_gap_eV": 1.84, "magnetic_order": "none"}, "notes_on_the_results": {"notes": ["With 2% less and more volume (steps of 0.02 in ln V), and the shape and atoms relaxed, the pressure changes by +1.28 and −1.17 GPa, which is a bulk modulus of 61.3 GPa.", "The r²SCAN+rVV10 gap changes by −39 meV when squeezed and by +36 meV when stretched, so dE/d ln V is 1.88 eV and dE/dP is −30.7 meV per GPa.", "The gap stays direct, so the least direct gap has nearly the same slope.", "The remaining notes are on the crystal's structure and ground state.", "Learned potentials relaxed some other structures of this formula and put them higher, and DFT didn't calculate them, so one may still be lower."]}, "run_times": {"this_property": ["r²SCAN+rVV10 relaxation in a fixed cell, 3 runs (14 atoms, 5×5×5 k-mesh): from 9 s (1 step) to 16 s (3 steps) on 16 vCPUs (AMD EPYC), summing to 39 s.", "r²SCAN+rVV10 single point with band energies, 3 runs (14 atoms, 3×3×3 k-mesh, bands at 8 k-points): 11 to 12 s each on 4 vCPUs (AMD EPYC), summing to 35 s.", "Together these used 13 vCPU-minutes."]}}